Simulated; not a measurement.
{"formula": "ThGeO4", "space_group": "I4_1/amd", "property": "Seebeck coefficient against doping and temperature", "of": {"carriers": "electrons"}, "method": {"name": "Boltzmann equation at a constant relaxation time, on r²SCAN's bands with spin–orbit coupling", "program": "The DFT code and BoltzTraP2 26.3.1", "known_error": "In our only tests with gaps over 1 eV in r²SCAN, on three oxides and TiCoSb, whose gaps reach 2.2 eV, it fell short of all 14 measured coefficients, typically by a third."}, "notes": ["BoltzTraP2 interpolated the bands from 354 k-points that symmetry leaves distinct, and misses further points near the edges by about 1 meV.", "Each mass is that of one parabolic band with as many electrons and the same conductivity or Seebeck coefficient.", "The values without an axis are for grains of all orientations side by side.", "While one sign of carrier conducts, the coefficient depends on how the relaxation time changes with energy, and not on its length. The second set of values has scattering in proportion to the density of states, which in doped crystals missed measurements by more, nearly always falling short, and sometimes had the wrong sign.", "The highest power factor is sought among the dopings of 10¹⁷ to 10²¹ per cm³ that give the coefficient the carriers' own sign, and leave the Fermi level within 0.5 eV of the gap.", "Doping only moves the Fermi level in the static crystal's bands, which is crude at 10²¹ per cm³. Phonon drag and polarons are left out, and whether the crystal can be so doped or so heated isn't calculated.", "The remaining notes are on the crystal's structure and ground state.", "The gap in r²SCAN is typically 20 to 30% too narrow, by our tests."], "caution": "Some of these results are doubtful; see the notes after them.", "structure": {"origin_choice": 2, "cell": {"a": 7.258, "c": 6.556}, "sites": [["Th", "4a", 0, 0.75, 0.125], ["Ge", "4b", 0, 0.25, 0.375], ["O", "16h", 0, 0.0682, 0.1981]], "relaxed_in": "r²SCAN", "starting_structure": "a measured one from the Crystallography Open Database"}, "values": {"net_doping_per_cm3": [1e+18, 1e+19, 1e+20, 1e+21], "seebeck_coefficient_microvolt_per_K": {"300 K": [-416, -225, -76, null], "600 K": [-508, -312, -136, null], "900 K": [-564, -366, -181, -56]}, "seebeck_coefficient_with_scattering_by_density_of_states_microvolt_per_K": {"300 K": [-364, -178, -46, null], "600 K": [-455, -260, -91, null], "900 K": [-506, -310, -127, 1]}, "seebeck_coefficient_by_axis_microvolt_per_K": {"a": {"300 K": [-416, -224, -75, null], "600 K": [-507, -311, -135, null], "900 K": [-562, -365, -179, -54]}, "c": {"300 K": [-417, -226, -77, null], "600 K": [-510, -314, -138, null], "900 K": [-566, -368, -183, -58]}}, "conductivity_over_relaxation_time_1e18_per_ohm_m_s": {"300 K": [0.051, 0.51, 4.7, null], "600 K": [0.048, 0.48, 4.5, null], "900 K": [0.045, 0.45, 4.3, 29]}, "conductivity_over_relaxation_time_by_axis_1e18_per_ohm_m_s": {"a": {"300 K": [0.042, 0.41, 3.8, null], "600 K": [0.039, 0.39, 3.6, null], "900 K": [0.036, 0.36, 3.4, 23]}, "c": {"300 K": [0.07, 0.69, 6.5, null], "600 K": [0.066, 0.66, 6.3, null], "900 K": [0.063, 0.62, 6.0, 42]}}, "fermi_level_above_the_conduction_band_bottom_eV": {"300 K": [-0.06, 0.01, 0.13, null], "600 K": [-0.18, -0.05, 0.11, null], "900 K": [-0.32, -0.13, 0.08, 0.48]}, "conductivity_mass_in_electron_masses": {"300 K": [0.55, 0.56, 0.6, null], "600 K": [0.59, 0.59, 0.62, null], "900 K": [0.63, 0.63, 0.66, 0.97]}, "seebeck_mass_in_electron_masses": {"300 K": [0.55, 0.55, 0.57, null], "600 K": [0.56, 0.56, 0.57, null], "900 K": [0.57, 0.57, 0.58, 0.64]}, "highest_power_factor_over_relaxation_time_1e10_W_per_m_K2_s": {"300 K": 3.1, "600 K": 8.4, "900 K": 15}, "doping_at_that_power_factor_per_cm3": {"300 K": 4e+19, "600 K": 1e+20, "900 K": 2e+20}, "seebeck_coefficient_at_that_power_factor_microvolt_per_K": {"300 K": -130, "600 K": -136, "900 K": -141}, "gap_of_these_bands_eV": 4.63}, "ground_state": {"method": "r²SCAN", "program": "dft", "energy_above_hull_meV_per_atom": 0, "magnetic_order": "none"}, "notes_on_the_results": {"notes": ["The bands have a gap of 4.63 eV, against a gap of 4.71 eV without spin–orbit coupling. r²SCAN puts empty f bands too low and filled ones too high, so these results would be unreliable if the narrow f bands of Th lay near a band edge, which this calculation doesn't tell.", "Within 0.3 eV of their bottom, the conduction bands have minima at Γ (one valley).", "A null Seebeck coefficient at one doping is where the Fermi level would lie over 0.5 eV beyond the gap, which wasn't calculated."]}, "run_times": {"this_property": ["r²SCAN+SOC single point with band energies, 4 runs (12 atoms, 4×4×4 k-mesh): from 11 s (bands at 30 k-points) to 36 s (bands at 221 k-points) on 16 vCPUs (AMD EPYC), summing to 81 s.", "BoltzTraP2, band interpolation and Boltzmann transport (12 atoms, 11 bands, 354 irreducible k-points): 12 s on 4 vCPUs (AMD EPYC).", "BoltzTraP2, band interpolation and search for valleys (12 atoms, 11 bands, 354 irreducible k-points): 9 s on 4 vCPUs (AMD EPYC).", "Together these used 23 vCPU-minutes."]}}